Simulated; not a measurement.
{"formula": "VRe2O9", "space_group": "Cmc2_1", "property": "orbital make-up of the electronic states", "method": {"name": "r²SCAN+U+rVV10 (U = 1 eV on V), with Löwdin's projections of the states", "program": "our DFT code", "known_error": "In our tests on eleven compounds of Cr to Ni, VASP's U, which acts on other orbitals than our DFT code's, gave the d states 1 to 9 points more of the valence edge, in one made the lowest empty state another band's, and moved the d states' centre up by up to 0.4 eV and the anion's p down by up to 0.6 in the five where those were compared, while another choice of orbitals often changes a share by 10 to 60% of itself."}, "notes": ["Our DFT code projects the states on free atoms' orbitals, made orthogonal by Löwdin's method, and our own script averages over energy, so counts and shares are approximate.", "A shell's centre is the mean energy of the middle 80% of its filled states, over all its element's atoms, and its marks are the means around their 10% and 90% points. Its count includes its share of the bonds, so a formally empty shell has one too.", "What a shell has below the lowest energy that is counted, as in the 2s bands of N, O and F, is left out, so its count can be short.", "Energies are from the valence-band top, and states are counted down to −12 eV. A shell may have gaps between its marks, so its centre is a mean and needn't be a level. Weight in a distant band can pull a mark far out, and the centre too.", "The U lowers the filled states of the shell that it acts on and raises the empty ones, so these figures depend on its size.", "The shares of the highest filled and the lowest empty state are means over any states that are degenerate with them. Those within 0.3 eV can differ, since a flatter band nearby can outweigh that state.", "The rest of the states lies in shells that aren't named, such as most elements' outer s, or in no orbital, as between the atoms. Most metals' empty p shells aren't projected on, so their neighbours' counts and shares take in part of that weight.", "These states are calculated without spin–orbit coupling, which would split Re 5d.", "The remaining notes are on the crystal's structure and ground state.", "r²SCAN+U+rVV10 can choose the wrong magnetic order, or give one to a crystal that really has none.", "A U can give moments to a compound with one d electron that really has none, as it does the metal SrVO₃, and VO₂, whose ions really pair."], "caution": "The crystal's structure or ground state is in some doubt; see the notes after the results.", "values": {"filled_shells": {"V 3d": {"electrons_per_atom": 3.0, "centre_eV": -3.05, "lower_mark_eV": -6.4, "upper_mark_eV": 0.0}, "Re 5d": {"electrons_per_atom": 3.8, "centre_eV": -6.15, "lower_mark_eV": -7.0, "upper_mark_eV": -4.8}, "O 2p": {"electrons_per_atom": 4.7, "centre_eV": -3.88, "lower_mark_eV": -6.6, "upper_mark_eV": -2.1}}, "shares_within_0.3_eV_of_the_valence_band_top_percent": {"V 3d": 73, "O 2p": 20, "Re 5d": 6, "the rest": 2}, "shares_within_0.3_eV_of_the_conduction_band_bottom_percent": {"Re 5d": 39, "O 2p": 34, "V 3d": 23, "the rest": 4}, "shares_of_the_highest_filled_state_percent": {"V 3d": 72, "O 2p": 21, "Re 5d": 5, "the rest": 1}, "shares_of_the_lowest_empty_state_percent": {"Re 5d": 40, "O 2p": 34, "V 3d": 22, "the rest": 5}}, "structure": {"cell": {"a": 5.675, "b": 14.418, "c": 8.733}, "sites": [["V", "4a", 0, 0.1153, 0], ["Re", "4a", 0, 0.2265, 0.4144], ["Re", "4a", 0, 0.4728, 0.0937], ["O", "4a", 0, 0.0623, 0.8434], ["O", "4a", 0, 0.1312, 0.5286], ["O", "4a", 0, 0.1901, 0.2268], ["O", "4a", 0, 0.3939, 0.2402], ["O", "4a", 0, 0.4158, 0.9227], ["O", "8b", 0.2491, 0.4563, 0.6063], ["O", "8b", 0.2446, 0.2119, 0.9583]], "relaxed_in": "r²SCAN+U+rVV10 (U = 1 eV on V)", "starting_structure": "a measured one from the Crystallography Open Database"}, "ground_state": {"method": "r²SCAN+U+rVV10", "program": "our DFT code", "energy_above_hull_meV_per_atom": 0, "magnetic_order": "antiferromagnetic"}, "notes_on_the_results": {"notes": ["The remaining notes are on the crystal's structure and ground state.", "The electrons with a U may settle in several states, and this is the lowest that a search found in this cell."]}, "run_times": {"this_property": ["Our DFT code, r²SCAN+U+rVV10 single point with density of states (48 atoms, 36 k-points, 336-point k-mesh for the density of states, spin-polarised): 11 min on 16 vCPUs (AMD EPYC)."]}}